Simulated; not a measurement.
{"formula": "Hf8Ti2FeSb5", "space_group": "I422", "property": "magnetic ground state among collinear orders", "method": {"name": "r²SCAN", "program": "dft", "known_error": "On metals of V to Ni other than oxides and halides in our tests, it told rightly whether a magnet has a net moment or is an antiferromagnet in 82 of 96, made strong magnets' net moments 14% too large on average, and gave moments to 13 of 22 that have no magnetic order. Its competing phases and elements may have used any of our builds. Put on one zero, their energies agreed within 0.13 meV per atom in nine of ten, but about one magnetic run in fifty ended in another state."}, "notes": ["The moments are spins alone, and a site's is that within a sphere whose radius is about 0.4 of its atom's shortest bond.", "The values with spin–orbit coupling rest on a further run, with no atom moved and the spins started along c. All the others leave it out.", "Moments that are too large can reverse the polarisation's sign, as they do in iron.", "In our tests r²SCAN made most magnetic metals' net moments too large, a few by over half. A weak moment can be several times too large, and even a large one may not be real."], "caution": "Some of these results are doubtful; see the notes after them.", "structure": {"cell": {"a": 10.907, "c": 5.436}, "sites": [["Hf", "16k", 0.0788, 0.2158, 0.2412], ["Ti", "4c", 0, 0.5, 0], ["Fe", "2a", 0, 0, 0], ["Sb", "2b", 0, 0, 0.5], ["Sb", "8j", 0.1579, 0.6579, 0.25]], "relaxed_in": "r²SCAN", "starting_structure": "a calculated one, made by putting other elements into a structure from the Materials Project or the Crystallography Open Database and relaxing it with the learned potential PET-OMat"}, "values": {"magnetic_order": "ferromagnetic", "kind_of_order_is_decided_in_this_method": false, "net_moment_μB_per_formula_unit": 2.1, "magnetisation_T": 0.076, "site_moments_μB": {"Ti": -0.04, "Fe": 2.51}, "spin_polarisation_at_fermi_level_percent": -20, "with_spin_orbit": {"sizes_of_spin_moments_μB": {"Fe": 2.53}, "net_spin_moment_μB_per_formula_unit": 2.2}, "without_it_on_the_same_k_points": {"sizes_of_spin_moments_μB": {"Fe": 2.53}, "net_spin_moment_μB_per_formula_unit": 2.12}, "list_of_orders": [{"order": "parallel spins", "energy_meV_per_magnetic_atom": 0}, {"order": "spins opposed in none of the Fe–Fe pairs at 5.44 Å and half at 8.18 Å", "energy_meV_per_magnetic_atom": 0.8}, {"order": "spins opposed in none of the Fe–Fe pairs at 5.44 Å and 3/4 at 8.18 Å", "energy_meV_per_magnetic_atom": 9.1}, {"order": "spins opposed in none of the Fe–Fe pairs at 5.44 Å and all at 8.18 Å", "energy_meV_per_magnetic_atom": 22}, {"order": "spins opposed in all of the Fe–Fe pairs at 5.44 Å and half at 8.18 Å", "energy_meV_per_magnetic_atom": 37}]}, "ground_state": {"method": "r²SCAN", "program": "dft", "energy_above_hull_meV_per_atom": 0}, "notes_on_the_results": {"notes": ["By their coarse meshes of k-points, the list's energies can be several meV off.", "The polarisation is averaged over about 0.1 eV, and is negative since it favours the minority spin.", "The magnetic order is undecided, since the lowest states are too close to rank with confidence. One of them has opposed spins and no net moment, and the values are for another.", "This is the lowest state found from six collinear starts. The list's distances and energies, per Fe, are from rougher runs with fewer k-points, on the structure relaxed from parallel spins. With the full k-points, and relaxed only where that promised a gain, the best other state lies 1.3 meV per Fe higher. The list leaves out the state without moments, which lies at +481."]}}